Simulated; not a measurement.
{"formula": "Fe2Rh", "space_group": "P4/mmm", "property": "Bader charges", "method": {"name": "r²SCAN, with Bader's analysis of the density", "program": "our DFT code", "known_error": "In our tests on over 100 crystals, our DFT code's and VASP's mean charges of an element differed by 0.01 e in the median, and by about 0.3 e at most, in perchlorates, where our DFT code's match a calculation with all the electrons."}, "notes": ["Sites are numbered by element in the order of the structure's list, and are given only where an element's atoms differ by 0.05 e or more.", "A Bader charge is not an oxidation state: in a salt it's usually smaller, and in an alloy it also counts how the atoms share the space.", "Our own script averages the atoms' charges, and gives any maximum of the density on a bond between two like atoms of a non-metal or metalloid to those atoms.", "Electrons between the atoms, as in an electride, count as an atom's unless the density has a maximum there.", "The remaining notes are on the crystal's structure and ground state.", "r²SCAN puts the magnetic metals Cr, Fe and Co too low in energy beside many of their compounds, so one that has been made can seem unstable, most of all where that element is among its competing phases.", "r²SCAN can give a metal moments that are too large, or that the real one lacks, and can choose the wrong order."], "caution": "The crystal's structure or ground state is in some doubt; see the notes after the results.", "structure": {"cell": {"a": 2.946, "c": 8.873}, "sites": [["Fe", "1a", 0, 0, 0], ["Fe", "1d", 0.5, 0.5, 0.5], ["Fe", "2g", 0, 0, 0.3438], ["Rh", "2h", 0.5, 0.5, 0.1702]], "relaxed_in": "r²SCAN", "starting_structure": "a calculated one from the Alexandria database"}, "values": {"mean_charges_e": {"Fe": 0.35, "Rh": -0.69}, "charges_of_unlike_sites_e": {"Fe1": 0.68, "Fe2": 0.01, "Fe3": 0.34}, "mean_basin_volumes_Å3": {"Fe": 11.1, "Rh": 16.4}}, "ground_state": {"method": "r²SCAN", "program": "our DFT code", "energy_above_hull_meV_per_atom": 3, "magnetic_order": "ferromagnetic"}, "notes_on_the_results": {"notes": ["The remaining notes are on the crystal's structure and ground state.", "The ground state leaves out spin–orbit coupling, which is strong on Rh, and can change or remove the moments, and with them the order and any gap."]}, "run_times": {"this_property": ["Our DFT code, r²SCAN single point with Bader charges (6 atoms, 1,152 k-points, spin-polarised): 84 s on 4 vCPUs (Intel Xeon)."]}}